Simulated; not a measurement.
{"formula": "ZrNb2Ru", "space_group": "Immm", "property": "plasma frequency and Fermi velocity", "method": {"name": "r²SCAN", "program": "The DFT code and BoltzTraP2 26.3.1", "known_error": "In our tests on 28 metals, its plasma frequencies missed the measured ones by 13% in the median and were mostly too high, most of all in the magnets Fe and FeSn, at 1.7 and 2.6 times the measured."}, "notes": ["BoltzTraP2 interpolated the bands from 454 irreducible k-points. The sums over the Fermi surface are at 300 K, without spin–orbit coupling. The plasma frequency is Drude's, unscreened. All electrons are taken to have one mean free path λ, which isn't calculated. Correlations that make electrons heavier are left out."], "structure": {"cell": {"a": 3.257, "b": 4.51, "c": 9.679}, "sites": [["Zr", "2a", 0, 0, 0], ["Nb", "4j", 0.5, 0, 0.2612], ["Ru", "2c", 0.5, 0.5, 0]], "relaxed_in": "r²SCAN", "starting_structure": "a calculated one from the Alexandria database"}, "values": {"plasma_frequency_eV": 5.66, "rms_fermi_velocity_1e5_m_per_s": 6.58, "resistivity_times_mean_free_path_1e-16_ohm_m2": 10.6, "lowest_plasma_frequency_eV": 4.4, "highest_plasma_frequency_eV": 6.34, "resistivity_times_mean_free_path_along_best_axis_1e-16_ohm_m2": 8.74, "resistivity_times_mean_free_path_along_worst_axis_1e-16_ohm_m2": 17.7}, "ground_state": {"method": "r²SCAN", "program": "dft", "energy_above_hull_meV_per_atom": 56, "magnetic_order": "none"}, "notes_on_the_results": {"notes": ["The plasma frequency is 6.34 eV along b, 6.04 along a and 4.40 along c, with a root mean square of 5.66. On their own k-mesh, these sums have 0.50 states per eV and atom at the Fermi level.", "The resistivity times λ is 8.74 × 10⁻¹⁶ Ω m² along b, 8.84 along a and 17.7 along c, with a harmonic mean of 10.6."]}, "run_times": {"this_property": ["r²SCAN single point with band energies, 3 runs (4 atoms, 576 k-points): from 13 s (bands at 454 k-points) to 18 s (bands at 320 k-points) on 4 vCPUs (AMD EPYC), summing to 45 s.", "BoltzTraP2, band interpolation and Boltzmann transport, 2 runs (4 atoms): 7 s (4 bands, 188 irreducible k-points) and 10 s (5 bands, 454 irreducible k-points) on 4 vCPUs (AMD EPYC).", "Together these used 4.1 vCPU-minutes."]}}